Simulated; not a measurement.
{"material": "amorphous HfAl₂O₅", "defect": "Fe in place of Al", "method": "These results are calculated by density functional theory, in the hybrid HSE06 unless a key names another functional. The film is modelled by 6 periodic cells, with no surface, which were chosen from 8 for a low energy and a wide gap. First the learned potential PET-MAD-S 1.6 quenched them from the melt at about 70 K/ps, with springs to keep hot anions from pairing. r²SCAN then aged each by keeping whichever of over 100 local disturbances lowered it, and r²SCAN+rVV10 relaxed it to zero stress. Plain r²SCAN then relaxed its atoms once more. Each site is a random Al atom of a cell. The film only relaxes about the defect, and isn't melted or annealed with it, so an impurity that was there during growth may be bonded otherwise. Our plane-wave PAW DFT code relaxed each charge at fixed volume and spin, first in r²SCAN (500 eV) from distorted starts and from the neighbouring charges' structures, and then in HSE06 (450 eV) from the best of those, at the k-point (¼, ¼, ¼), with Γ too for the band edges. Spin–orbit coupling and zero-point motion are left out. Charged cells have Kumagai and Oba's correction, and vertical levels that of Gake et al., both in our own code, with the film's dielectric constants from perturbation theory in r²SCAN, at Γ in one to three of its cells.", "known_error": "In our tests, mostly on vacancies, H and main-group guests in oxides and nitrides, a site's thermodynamic level in HSE06 moved by 0.05 eV in VASP at the same structures (root mean square), by 0.2 in a cell four times as large, and by 0.2 with 60% more starts, which moved a mean of six sites by 0.1. Most hardly moved, and a few by 1 eV or more. Those starts moved HSE06's vertical levels by 0.4 eV, and formation energies in both HSE06 and r²SCAN by 0.2, apart from two sites in Si₃N₄. Where we compared them, HSE06's gaps of such cells lay from about 1.5 eV under measured ones (SiO₂ and AlN) to about 1 over (Nb₂O₅), so whether a level near an edge is in a real film's gap isn't settled.", "check_against_measurements": "In HSE06, eleven vertical levels in amorphous oxides were 0.9 eV from measured absorption, photoemission and detrapping energies (root mean square), which misses our bar of 0.6, though an absorption also has the attraction that these leave out. The error in a change was 1.2 eV, against 2.1 for predicting none. HSE06's thermodynamic levels in two silicate glasses failed against redox potentials in melts: under 80% of pairs were in order, and changes were worse than predicting none. A melt compensates each charge and these cells don't, and the errors follow the defect's charge, by about 1 eV for each unit.", "definitions": "A level is the Fermi level at which two relaxed charges are equal in energy, whatever barrier lies between them. A vertical level keeps the atoms of its first charge, and has no attraction between electron and hole. Each method's edges are its own highest filled and lowest empty levels of the same cell with nothing added. They can be tail states, and they and the film's own traps can lie on the miscoordinated atoms that a fast quench leaves. U is the level at which a charge gains an electron less that at which it loses one. It is given only at sites where every carrier is on or beside the defect, and the spin on the Fe changes in both steps with no bond between anions made or broken, so its mean needn't be the difference of the mean levels. A carrier counts as spread if under about half of it lies in a sphere of 15 atoms' volume. So small a cell can't hold a shallow, hydrogen-like state. A state with no unpaired electron is spin-restricted. Each method has its own state of each charge, which is the lowest that it found, except that one with a spread carrier has to be 0.7 eV lower to count, and one with a carrier trapped elsewhere 0.5 eV. Charges that weren't tried can be lower, as the film itself can trap further carriers. A bond is any contact within 0.45 Å of the covalent radii's sum that no third atom bridges at over 80°. Formation energies have the Fermi level at the method's own valence edge, and exchange atoms with bcc Fe and fcc Al. They leave out what the glass itself gained, where undoing the defect shows a gain. If the Fe held all the change, its formal valence would be the charge plus 3. An atom's spin or share is that in its Voronoi cell.", "charges_tried": ["+1", "0", "−1", "−2"], "site": "4 of 6", "place_angstrom": [8.37, 3.32, 3.87], "bonds_of_the_Al_that_was_there_in_r2scan": "O at 1.71, O at 1.76, O at 1.77, O at 1.78 Å", "the_host_cells_atoms_by_number_of_bonds_in_r2scan": {"Al": {"4": 11, "5": 14, "6": 3}, "Hf": {"5": 1, "6": 5, "7": 7, "8": 1}, "O": {"3": 56, "4": 14}}, "structure_before_relaxing_made_from_the_r2scan_host": {"lattice_angstrom": [[10.934, -0.14, -0.253], [-0.141, 10.723, 0.307], [-0.256, 0.307, 10.741]], "positions_angstrom": {"Al1": [0.9, 2.64, 5.91], "Al2": [6.84, 1.38, 4.79], "Al3": [3.0, 7.56, 7.32], "Al4": [10.13, 5.94, 3.9], "Al5": [8.46, 6.09, 8.1], "Al6": [3.9, 10.09, 0.85], "Al7": [1.89, 6.0, 2.63], "Al8": [7.35, 5.9, 5.12], "Al9": [3.39, 3.3, 1.44], "Al10": [8.33, 7.01, 1.86], "Al11": [2.04, 9.38, 3.43], "Al12": [5.08, 3.22, 9.23], "Al13": [4.95, 5.26, 10.71], "Al14": [5.94, 6.22, 2.27], "Al15": [8.97, 0.22, 1.01], "Al16": [9.82, 8.04, 5.86], "Al17": [10.55, 1.04, 7.69], "Al18": [1.89, 9.73, 9.58], "Al19": [10.2, 8.96, 8.16], "Al20": [4.28, 7.53, 0.59], "Al21": [4.8, 0.83, 2.6], "Al22": [3.01, 4.69, 5.43], "Al23": [5.06, 3.91, 3.64], "Al24": [5.84, 6.25, 7.98], "Al25": [6.7, 0.94, -0.03], "Al26": [0.56, 5.75, 6.93], "Al27": [4.24, 2.04, 6.36], "Hf28": [4.0, 7.22, 4.4], "Hf29": [5.2, 9.39, 6.72], "Hf30": [0.33, 3.38, 2.32], "Hf31": [2.12, 2.41, 9.11], "Hf32": [7.44, 0.82, 7.65], "Hf33": [1.56, 6.05, 10.22], "Hf34": [10.25, 0.5, 3.95], "Hf35": [8.27, 3.82, 0.59], "Hf36": [10.69, 8.16, 0.79], "Hf37": [6.69, 8.68, 10.14], "Hf38": [0.94, 0.61, 0.81], "Hf39": [10.09, 3.58, 8.93], "Hf40": [7.44, 9.19, 4.22], "Hf41": [1.86, 10.45, 6.56], "O42": [3.47, 10.21, 2.67], "O43": [1.66, 6.58, 8.1], "O44": [9.22, 10.41, 8.23], "O45": [0.13, 1.85, 9.86], "O46": [1.21, 11.11, 8.51], "O47": [4.93, 4.64, 1.82], "O48": [6.63, 3.05, 3.89], "O49": [6.11, 0.31, 3.58], "O50": [8.25, 7.4, 5.01], "O51": [1.39, 4.44, 6.02], "O52": [7.1, 5.65, 6.84], "O53": [1.16, 10.37, 4.58], "O54": [1.91, 2.19, 1.54], "O55": [6.97, 10.4, 6.09], "O56": [7.01, 7.81, 2.64], "O57": [2.44, 1.8, 5.98], "O58": [3.19, 5.27, 3.77], "O59": [5.22, 0.73, 0.87], "O60": [6.11, 3.84, 10.69], "O61": [9.22, 3.45, 2.39], "O62": [10.06, 10.07, 0.39], "O63": [6.19, 1.78, 9.06], "O64": [8.75, 7.68, 0.3], "O65": [9.27, 7.61, 7.56], "O66": [0.29, 8.8, 9.83], "O67": [1.02, 6.71, 1.07], "O68": [3.43, 6.35, 10.47], "O69": [-0.01, 1.0, 6.14], "O70": [8.74, 4.92, 4.53], "O71": [2.76, 9.15, 8.17], "O72": [6.19, 1.91, 6.39], "O73": [0.29, 9.06, 6.97], "O74": [4.41, 7.23, 2.35], "O75": [7.53, 10.19, 0.2], "O76": [0.53, 2.8, 7.7], "O77": [6.3, 9.81, 8.47], "O78": [2.5, 0.6, 10.35], "O79": [4.18, 0.24, 6.24], "O80": [8.42, 4.79, 9.39], "O81": [3.49, 6.19, 6.14], "O82": [5.21, 9.02, 0.2], "O83": [3.61, 3.36, 10.44], "O84": [7.11, 7.07, 8.9], "O85": [5.04, 4.98, 8.83], "O86": [10.49, 1.15, 1.88], "O87": [10.36, 3.62, 0.23], "O88": [-0.1, 6.77, 5.61], "O89": [3.15, 8.67, 5.77], "O90": [0.32, 2.59, 4.22], "O91": [8.98, 2.14, 7.96], "O92": [8.61, 1.71, 4.59], "O93": [10.08, 5.15, 7.61], "O94": [7.62, 5.42, 1.79], "O95": [0.99, 9.52, 2.05], "O96": [8.11, 1.76, 0.65], "O97": [5.64, 8.34, 5.02], "O98": [4.2, 2.47, 2.83], "O99": [4.32, 3.54, 5.32], "O100": [2.15, 4.62, 1.44], "O101": [9.31, 9.54, 5.07], "O102": [4.77, 7.62, 7.74], "O103": [9.88, 7.18, 2.62], "O104": [5.92, 6.62, 0.36], "O105": [5.86, 5.68, 4.08], "O106": [2.15, 7.62, 3.52], "O107": [1.23, 4.25, 9.55], "O108": [3.85, 2.57, 8.04], "O109": [8.52, 10.3, 2.91], "O110": [0.46, 5.19, 3.32], "O111": [2.63, 8.92, 11.02], "Fe112": [8.37, 3.32, 3.87]}}, "gap_in_hse06_ev": 5.54, "gap_in_r2scan_ev": 4.41, "levels": [{"charges": "+1/0", "above_valence_edge_in_hse06_ev": 0.84, "below_conduction_edge_in_hse06_ev": 4.7, "above_valence_edge_in_r2scan_ev": 0.67}, {"charges": "0/−1", "above_valence_edge_in_hse06_ev": 3.58, "below_conduction_edge_in_hse06_ev": 1.95, "above_valence_edge_in_r2scan_ev": 3.03}, {"charges": "−1/−2", "above_valence_edge_in_hse06_ev": 5.01, "below_conduction_edge_in_hse06_ev": 0.53, "above_valence_edge_in_r2scan_ev": 4.13, "notes_on_hse06": ["Here a carrier lies mainly on the film's atoms beyond the defect's first neighbours at charge −2, in a trap that the film has anyway or that the defect made."]}], "vertical_levels": [{"from_charge": "+1", "to_charge": "0", "above_valence_edge_in_hse06_ev": 2.32, "below_conduction_edge_in_hse06_ev": 3.21}, {"from_charge": "0", "to_charge": "+1", "above_valence_edge_in_hse06_ev": -0.24, "below_conduction_edge_in_hse06_ev": 5.78, "notes_on_hse06": ["Here it lies within the valence band."]}, {"from_charge": "0", "to_charge": "−1", "above_valence_edge_in_hse06_ev": 4.76, "below_conduction_edge_in_hse06_ev": 0.77}, {"from_charge": "−1", "to_charge": "0", "above_valence_edge_in_hse06_ev": 2.37, "below_conduction_edge_in_hse06_ev": 3.17}], "u_by_charge_in_hse06_ev": {"0": 2.75}, "states_in_hse06": [{"charge": "+1", "unpaired_electrons": 4, "carriers": "on or beside the defect", "lowest_of_the_charges_tried_at_fermi_levels": "below 0.84 eV", "formation_energy_in_r2scan_ev": 3.84, "correction_included_in_hse06_ev": 0.21, "bonds_of_the_added_Fe": "O at 1.69, O at 1.78, O at 1.78, O at 1.81 Å", "atoms_with_most_spin": [{"atom": "Fe112", "spin": 3.39}, {"atom": "O48", "spin": 0.18, "from_the_added_atom_angstrom": 1.8, "bonds": "Fe at 1.78, Al at 1.88, Al at 1.94 Å"}, {"atom": "O61", "spin": 0.18, "from_the_added_atom_angstrom": 1.7, "bonds": "Fe at 1.69, Hf at 2.15, Hf at 2.19 Å"}], "other_minima": [{"uncorrected_energy_over_this_in_hse06_ev": 0.23, "unpaired_electrons": 6, "carriers": "some trapped elsewhere in the film"}], "unpaired_electrons_tried_in_either_method": [0, 2, 4, 6], "starts": {"HSE06": 2, "r²SCAN": 13}, "largest_force_ev_per_angstrom": 0.021, "relaxed_positions_of_atoms_that_moved_over_0.15_angstrom": {"O70": [8.69, 5.02, 4.42]}}, {"charge": "0", "unpaired_electrons": 5, "carriers": "on or beside the defect", "lowest_of_the_charges_tried_at_fermi_levels": "above 0.84 eV and below 3.58 eV", "formation_energy_in_r2scan_ev": 4.51, "bonds_of_the_added_Fe": "O at 1.80, O at 1.87, O at 1.88, O at 1.88 Å", "atoms_with_most_spin": [{"atom": "Fe112", "spin": 4.2}, {"atom": "O61", "spin": 0.21, "from_the_added_atom_angstrom": 1.8, "bonds": "Fe at 1.80, Hf at 2.06, Hf at 2.06 Å"}, {"atom": "O48", "spin": 0.2, "from_the_added_atom_angstrom": 1.9, "bonds": "Al at 1.81, Fe at 1.87, Al at 1.89 Å"}, {"atom": "O92", "spin": 0.16, "from_the_added_atom_angstrom": 1.9, "bonds": "Al at 1.81, Fe at 1.88, Hf at 2.12 Å"}], "unpaired_electrons_tried_in_either_method": [1, 3, 5], "starts": {"HSE06": 1, "r²SCAN": 12}, "largest_force_ev_per_angstrom": 0.011}, {"charge": "−1", "unpaired_electrons": 4, "carriers": "on or beside the defect", "lowest_of_the_charges_tried_at_fermi_levels": "above 3.58 eV and below 5.01 eV", "formation_energy_in_r2scan_ev": 7.54, "correction_included_in_hse06_ev": 0.07, "bonds_of_the_added_Fe": "O at 1.91, O at 1.92, O at 1.95, O at 2.01 Å", "atoms_with_most_spin": [{"atom": "Fe112", "spin": 3.64}], "unpaired_electrons_tried_in_either_method": [0, 2, 4], "starts": {"HSE06": 1, "r²SCAN": 13}, "largest_force_ev_per_angstrom": 0.044, "relaxed_positions_of_atoms_that_moved_over_0.15_angstrom": {"O48": [6.52, 2.94, 3.92], "O50": [8.15, 7.52, 5.19], "O61": [9.31, 3.57, 2.33], "O70": [8.76, 5.17, 4.46], "O92": [8.56, 1.47, 4.66], "Fe112": [8.49, 3.32, 4.03]}}, {"charge": "−2", "unpaired_electrons": 5, "carriers": "some trapped elsewhere in the film", "lowest_of_the_charges_tried_at_fermi_levels": "above 5.01 eV", "formation_energy_in_r2scan_ev": 11.67, "correction_included_in_hse06_ev": 0.35, "bonds_of_the_added_Fe": "O at 1.90, O at 1.93, O at 1.96, O at 1.99 Å", "atoms_with_most_spin": [{"atom": "Fe112", "spin": 3.63}, {"atom": "Hf33", "spin": 0.35, "from_the_added_atom_angstrom": 6.7, "bonds": "O at 1.96, O at 1.97, O at 2.05, O at 2.26, O at 2.27 Å"}, {"atom": "Hf36", "spin": 0.16, "from_the_added_atom_angstrom": 6.2, "bonds": "O at 2.04, O at 2.05, O at 2.08, O at 2.08, O at 2.09, O at 2.24 Å"}], "other_minima": [{"uncorrected_energy_over_this_in_hse06_ev": 0.0, "unpaired_electrons": 3}, {"uncorrected_energy_over_this_in_hse06_ev": 0.85, "unpaired_electrons": 3, "carriers": "on or beside the defect"}], "unpaired_electrons_tried_in_either_method": [1, 3, 5], "starts": {"HSE06": 4, "r²SCAN": 16}, "largest_force_ev_per_angstrom": 0.03, "relaxed_positions_of_atoms_that_moved_over_0.15_angstrom": {"O48": [6.48, 2.93, 3.9], "O50": [8.17, 7.52, 5.16], "O61": [9.33, 3.61, 2.3], "O66": [0.35, 9.03, 9.84], "O67": [1.25, 6.81, 1.2], "O70": [8.76, 5.16, 4.46], "O92": [8.56, 1.49, 4.62]}}]}